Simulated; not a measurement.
{"formula": "Sc2Sn3Bi", "space_group": "I4_1/amd", "property": "optical response and colour of a metal", "method": {"name": "r²SCAN", "program": "dft", "known_error": "In our tests on 21 metals, its reflectance near 633 nm missed the measured one by 4 percentage points in the median, but by 19 to 28 in copper, TiN and AuAl₂, and in an earlier test by 38 in VN."}, "notes": ["The spectrum is that of independent particles, without local fields or spin–orbit coupling. The free electrons' damping isn't calculated, but taken as 0.1 eV. The transitions between bands are smeared by 0.1 eV, and their lifetimes, which would smooth peaks and dips, are left out.", "A reflectance is a flat surface's at normal incidence, and the colour is that of its mirror reflection in daylight. They and ε are means over polarisations. The film is free-standing and has that mean ε, and the sunlight is AM1.5G. The sphere is far smaller than the wavelength, and a value for a range is a mean over photon energy. The dip is the lowest clear local minimum from 390 to 750 nm, and its place is only rough.", "The lowest plasmon is taken as the first energy at which ε₁ rises through zero with an ε₂ under 2, or under 5 if that zero is sharp. The strongest peak of energy loss can lie far higher. Over 8 eV ε₁ often grazes zero, so the plasmon can be many eV wide, and another zero could have counted. Its energy hasn't been tested against measurement.", "The remaining notes are on the crystal's structure and ground state.", "r²SCAN puts grey tin, the reference for Sn, about 0.1 eV per atom too far below white tin, the metal (against the real difference in Mehl et al., arXiv:2010.07168). So a metal's formation energy can be about 0.1 eV too high for each Sn atom, as our fit to measured intermetallics also finds, with a wide scatter. That changes its energy above the hull only where elemental Sn is a competing phase."], "values": {"unscreened_plasma_energy_of_free_electrons_eV": 4.05, "least_unscreened_plasma_energy_over_polarisations_eV": 2.67, "polarisation_of_plasmon_and_onset": "across c", "lowest_plasmon_eV": 14.41, "interband_onset_eV": null, "reflectance_percent": {"450 nm": 57, "550 nm": 56, "633 nm": 61, "650 nm": 61}, "permittivity_at_633_nm": {"ε1": -5.8, "ε2": 22}, "dip_in_reflectance": {"wavelength_nm": 510, "reflectance_percent": 54}, "interband_ε2": {"0.5 eV": 95, "0.75 eV": 57, "1 eV": 42, "1.25 eV": 33, "1.5 eV": 27, "2 eV": 21, "3 eV": 18, "5 eV": 8.6}, "plasmonic_quality_−ε1/ε2_at_633_nm": 0.26, "colour_CIELAB": {"L*": 80, "a*": 4, "b*": 0, "C*": 4}, "sunlight_absorbed_by_an_opaque_piece_percent": 35, "daylight_through_a_10_nm_film_percent": 22, "width_of_hyperbolic_range_eV": 0.0, "absorption_of_a_small_sphere_in_water_um2_per_um3": {"400 to 700 nm": 13, "700 to 1350 nm": 4.4}, "mean_interband_ε2_from_800_to_2500_nm": 46}, "structure": {"origin_choice": 2, "cell": {"a": 4.315, "c": 31.816}, "sites": [["Sc", "8e", 0, 0.25, 0.2008], ["Sn", "4a", 0, 0.75, 0.125], ["Sn", "8e", 0, 0.25, 0.0315], ["Bi", "4b", 0, 0.25, 0.375]], "relaxed_in": "r²SCAN", "starting_structure": "a calculated one, made by putting other elements into a structure from the Materials Project or the Crystallography Open Database and relaxing it with the learned potential PET-OMat"}, "ground_state": {"method": "r²SCAN", "program": "dft", "energy_above_hull_meV_per_atom": 82, "magnetic_order": "none"}, "notes_on_the_results": {"notes": ["The free electrons' plasma energy is 4.05 eV (4.6 across c and 2.7 along c). The plasmon is given for light polarised across c, where the crystal conducts best. With the transitions between bands, the lowest plasmon lies at 14.41 eV, where that polarisation's ε₁ rises through zero and ε₂, with the free electrons' part, is 0.18.", "For light polarised across c, the ε₂ of the transitions between bands is already over 1 at 0.3 eV, the lowest energy that is looked at, so no onset is given. A clear window, in which it stays under 1 just above the plasmon, is looked for only where the plasmon lies under 5 eV.", "At 633 nm, depending on the polarisation, it reflects 60% across c and 63% along c, a contrast of 3 points.", "The absorption of a small sphere of it in water has no strong, clear peak between 0.5 and 5 eV, but rises to 57 μm² per μm³ by 5 eV. The sphere's plasmon needs ε₁ near −3.5 and a small ε₂.", "From 0.74 eV to 1.20 eV, ε₁ is negative for one polarisation and positive for another. But to count as hyperbolic it has to be larger in size than ε₂ in both, and no such range is 0.05 eV wide. Within that stretch it comes nearest at 0.99 eV, where ε is −39 + 42i across c and 8.9 + 47i along c."]}, "run_times": {"this_property": ["r²SCAN single point with independent-particle optics (12 atoms, 200 k-points, 183 bands, k·p interpolation between the k-points): 3.0 min on 4 vCPUs (AMD EPYC)."]}}